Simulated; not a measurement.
{"formula": "Zr5Ge2Sb", "space_group": "I4/mcm", "property": "orbital make-up of the electronic states", "method": {"name": "r²SCAN, with Löwdin's projections of the states", "program": "our DFT code", "known_error": "In our tests on 61 crystals, our DFT code and VASP agreed within 0.05 eV on a centre and 1 point on a share nine times in ten, but another choice of orbitals often changes a share by 10 to 60% of itself, and typically moves a centre by 0.1 eV, or by 0.3 for an early metal's d and 0.7 for a metal's p."}, "notes": ["Our DFT code projects the states on free atoms' orbitals, made orthogonal by Löwdin's method, and our own script averages over energy, so counts and shares are approximate.", "A shell's centre is the mean energy of the middle 80% of its filled states, over all its element's atoms, and its marks are the means around their 10% and 90% points. Its count includes its share of the bonds, so a formally empty shell has one too.", "Energies are from the Fermi level, and states are counted down to −17 eV. A shell may have gaps between its marks, so its centre is a mean and needn't be a level. Weight in a distant band can pull a mark far out, and the centre too.", "Densities of states are of both spins, and are converged to about 5%, except beside narrow peaks and in dips. Those at the Fermi level are averaged over about 0.1 eV, so beside a steep edge they take in its tail.", "The rest of the states lies in shells that aren't named, such as most elements' outer s, or in no orbital, as between the atoms. Most metals' empty p shells aren't projected on, so their neighbours' counts and shares take in part of that weight.", "These states are calculated without spin–orbit coupling, which would split Sb 5p."], "structure": {"cell": {"a": 7.156, "c": 12.89}, "sites": [["Zr", "4c", 0, 0, 0], ["Zr", "16l", 0.1608, 0.6608, 0.1458], ["Ge", "8h", 0.3627, 0.8627, 0], ["Sb", "4a", 0, 0, 0.25]], "relaxed_in": "r²SCAN", "starting_structure": "a calculated one from the Alexandria database"}, "values": {"filled_shells": {"Zr 4d": {"electrons_per_atom": 3.2, "centre_eV": -1.58, "lower_mark_eV": -5.2, "upper_mark_eV": -0.2}, "Ge 4s": {"electrons_per_atom": 1.3, "centre_eV": -8.86, "lower_mark_eV": -10.0, "upper_mark_eV": -6.2}, "Ge 4p": {"electrons_per_atom": 3.0, "centre_eV": -2.82, "lower_mark_eV": -4.9, "upper_mark_eV": -1.3}, "Sb 5s": {"electrons_per_atom": 1.4, "centre_eV": -10.1, "lower_mark_eV": -10.5, "upper_mark_eV": -8.6}, "Sb 5p": {"electrons_per_atom": 3.6, "centre_eV": -3.5, "lower_mark_eV": -4.7, "upper_mark_eV": -2.1}}, "states_at_the_fermi_level_per_eV_per_atom": 0.81, "mean_states_per_eV_per_atom_in_ranges_from_the_fermi_level": {"−1.5 to 0 eV": 0.91, "−0.3 to 0 eV": 0.98, "0 to 0.3 eV": 0.65, "0 to 1.5 eV": 0.43}, "shares_at_the_fermi_level_percent": {"Zr 4d": 85, "Ge 4p": 5, "Sb 5p": 1, "the rest": 8}, "states_at_the_fermi_level_per_eV_per_atom_of_its_element": {"Zr 4d": 1.11, "Ge 4s": 0.015, "Ge 4p": 0.17, "Sb 5s": 0.016, "Sb 5p": 0.08}}, "ground_state": {"method": "r²SCAN", "program": "our DFT code", "energy_above_hull_meV_per_atom": 0, "magnetic_order": "none"}, "notes_on_the_results": {"notes": ["Within 1.5 eV of the Fermi level the density of states, per eV and atom and averaged over about 0.1 eV, is highest (1.60) at −0.50 eV. It stays above half of that from −0.78 to +0.03 eV. Within 1.5 eV of the Fermi level it is lowest (0.17) at +0.80 eV."]}, "run_times": {"this_property": ["Our DFT code, r²SCAN single point with density of states (16 atoms, 6×6×6 k-mesh, 11×11×11 k-mesh for the density of states): 45 s on 16 vCPUs (AMD EPYC)."]}}